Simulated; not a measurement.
{"material": "amorphous SiO₂/largely crystalline HfO₂ with an oxide layer of 75% Ca and 25% Sr", "family": "dipole layers between amorphous silica and largely crystalline hafnia", "design": {"dopant": "Sr", "codopant": "Ca", "share": 75}, "added_cations_1e14_per_cm2": {"Ca": 5.44, "Sr": 1.81}, "method": "Learned potentials made this structure. NEP89 quenched the two films, and PET-MAD relaxed them, and then, with every mass set to 25 u, melted the middle of the stack at 5000 K, held it at 3200 K for 4.5 ps, cooled it to 1400 K in 9 ps and then to 100 K, and relaxed it. r²SCAN at 500 eV (PAW, Γ point, dipole correction) then relaxed it for up to 12 steps, towards 0.12 eV/Å. Atoms tagged 0 stayed where the potentials put them, and those tagged 2 moved as one body. The undoped stacks' and crystalline oxides' values were calculated beforehand in the DFT code, with the same PAW files. A threshold shift is the vacuum step of a blank, which is the same stack with a layer of HfO₂, less this stack's.", "check_against_measurements": "This method missed its check: for six elements, differences between mean shifts were 0.32 V off, where 0.25 was allowed and predicting no change gives 0.44. That supports a large change's direction, and not its size. The other quantities are unchecked. No measured shift was compared for Ca. Measured with Sr alone, in other stacks: the most negative of five caps of unknown dose (Kirsch et al., Applied Physics Letters, 2008), whose shifts were 0.25 to 0.6 V in size (Sivasubramani et al., VLSI Symposium 2007).", "limits": "There is no silicon channel, gate metal or fixed charge, and the layer was put at the interface by hand. The potentials have no explicit long-range electrostatics. PET-MAD's energies favour large dipoles more than r²SCAN's do, so it probably exaggerates differences between layers. The slab's free faces can set its gap. The melt's height is fixed by an assumed volume for each oxide, which the added thickness mostly repeats.", "note": "This is one small glass. Its step scatters from glass to glass by 0.6 to 1.2 V, depending on the layer, so only the mean of many is a prediction. A state's shares are as the DFT code divides it among the atoms, and another division would give other shares.", "zero_of_the_shifts": "The blank only adds HfO₂ to HfO₂, which should shift nothing, yet its vacuum step lies 0.26 ± 0.05 V from that of the stack with no layer, for an unknown cause. So the zero of these shifts is unsure by about that much, and those from the blank were mostly more negative than the measured ones.", "threshold_shift_of_all_cells_V": {"mean": -0.994, "standard_error": 0.088, "cells": 128, "mean_from_the_stack_with_no_layer": -0.729}, "r2SCAN": {"vacuum_step_hafnia_less_silica_eV": -1.242, "slab_gap_eV": 4.387, "highest_filled_state_shares": {"O": 0.94, "Si": 0.0, "Hf": 0.05, "Sr": 0.0, "Ca": 0.01}, "lowest_empty_state_shares": {"O": 0.42, "Si": 0.01, "Hf": 0.55, "Sr": 0.01, "Ca": 0.02}, "threshold_shift_V": -0.438, "largest_force_left_eV_per_angstrom": 0.115, "dopants": {"Ca": {"effective_coordination_number": 4.35, "oxygen_bond_angstrom": 2.295, "share_of_its_oxygens_on_Si": 0.5, "share_of_its_oxygens_on_Hf": 0.67}, "Sr": {"effective_coordination_number": 5.22, "oxygen_bond_angstrom": 2.499, "share_of_its_oxygens_on_Si": 0.5, "share_of_its_oxygens_on_Hf": 0.7}}, "Si_O_Si_bridges": 40, "oxygens_on_one_Si": 16, "O_O_bonds": 0}, "structure_from_the_learned_potentials": {"cell_angstrom": [10.5, 10.5, 29.0], "elements": "O O Si O O Si O Si Si O O O Si O O O O O O O O O O Si O O O O O Si Si O Si Si O O O O Si O O O O Si Si O Si Si Si O O Si Si O Si O O O Si O O O Si O Si O O Si O O O Si O O Hf O O O Hf O Hf O O O O O O Hf O O Hf O O O O O Hf O Hf O Hf O Hf O Hf Hf O Hf Hf Hf O Hf O O Hf O O Hf O Hf O Hf O O O O O O O O Hf Hf O Hf O O O O Hf O Hf O O O Sr O O Sr O O Ca O O O Ca O Ca Ca Ca Ca", "tags": "1011100100000111101111000110011001011110001000101000001011010010000110101212212112111221121111211222112222122221212121221122122111121112222112121111111111111111", "positions_angstrom": [[9.123, 7.111, 10.375], [4.267, 9.809, 8.86], [1.004, 0.166, 13.343], [0.098, 6.568, 18.084], [0.733, 9.587, 12.066], [1.011, 0.326, 6.813], [6.202, 9.382, 6.94], [6.308, 1.182, 12.773], [4.406, 6.244, 7.282], [1.91, 1.123, 5.712], [3.037, 5.492, 7.673], [6.726, 3.792, 5.252], [10.164, 8.204, 6.7], [0.874, 6.265, 10.25], [4.978, 2.014, 13.041], [1.207, 9.607, 14.53], [9.335, 8.25, 13.206], [7.624, 4.59, 7.67], [2.395, 8.483, 10.039], [7.234, 1.383, 14.138], [1.596, 4.187, 11.884], [2.642, 0.644, 10.487], [8.337, 10.475, 7.931], [10.288, 6.881, 9.242], [7.386, 8.302, 8.979], [2.019, 3.971, 9.449], [5.645, 5.938, 18.091], [5.408, 3.419, 7.534], [9.9, 5.67, 8.236], [3.158, 7.593, 11.159], [9.714, 7.682, 18.905], [10.489, 1.35, 7.519], [3.357, 1.663, 6.238], [1.945, 5.112, 10.59], [8.288, 2.269, 6.599], [10.403, 3.208, 13.917], [3.31, 5.992, 10.723], [5.615, 7.652, 13.819], [7.994, 8.283, 10.447], [9.252, 4.658, 5.748], [2.946, 2.609, 7.52], [0.332, 9.541, 6.087], [4.587, 8.297, 11.38], [2.288, 4.052, 7.848], [7.985, 3.82, 6.28], [8.599, 2.178, 9.234], [7.79, 2.83, 10.542], [4.647, 9.438, 7.319], [2.743, 9.997, 9.43], [0.233, 6.815, 6.065], [1.908, 10.267, 8.037], [6.268, 4.406, 8.523], [8.918, 1.454, 7.837], [4.84, 5.424, 5.916], [0.95, 4.343, 13.448], [10.433, 8.205, 8.315], [2.487, 7.443, 12.626], [6.492, 3.707, 9.941], [7.622, 9.087, 7.594], [8.69, 9.647, 11.006], [4.16, 0.255, 6.466], [5.475, 5.844, 8.49], [9.592, 9.591, 12.35], [4.175, 7.852, 7.072], [10.364, 5.351, 6.704], [8.543, 8.26, 6.541], [1.026, 4.237, 6.847], [5.778, 8.422, 12.451], [7.023, 7.709, 11.596], [4.233, 2.712, 5.322], [7.116, 1.607, 11.417], [5.255, 3.833, 5.937], [9.789, 0.491, 13.249], [6.712, 0.788, 23.687], [6.94, 2.537, 19.65], [6.715, 4.287, 23.697], [1.461, 0.786, 23.688], [5.702, 0.725, 20.055], [2.756, 9.528, 23.319], [9.484, 0.756, 16.191], [6.83, 5.812, 19.663], [9.482, 2.535, 21.928], [6.021, 9.685, 17.946], [8.143, 0.961, 19.192], [4.433, 4.098, 16.168], [9.153, 7.787, 23.74], [6.76, 6.034, 21.736], [4.25, 4.268, 18.163], [2.934, 0.92, 19.824], [6.757, 9.537, 21.73], [1.677, 5.989, 19.549], [0.379, 0.744, 20.088], [3.463, 9.531, 18.286], [5.795, 7.832, 19.989], [6.761, 2.544, 21.734], [8.38, 6.951, 19.408], [9.047, 2.051, 14.799], [1.509, 6.032, 21.736], [2.759, 2.531, 23.321], [6.713, 7.788, 23.689], [7.068, 9.612, 19.542], [5.531, 4.2, 20.111], [8.008, 9.534, 23.314], [4.229, 9.53, 21.928], [0.095, 0.785, 22.214], [8.009, 2.533, 23.318], [3.06, 6.012, 17.961], [8.009, 6.034, 23.321], [2.757, 6.029, 23.323], [0.094, 7.784, 22.215], [3.902, 7.781, 23.746], [4.391, 0.848, 18.241], [3.907, 4.28, 23.748], [0.098, 5.744, 13.312], [5.343, 7.782, 22.218], [4.315, 7.968, 16.402], [4.231, 6.032, 21.935], [9.913, 0.575, 18.133], [1.46, 7.781, 23.691], [0.098, 4.285, 22.218], [2.834, 7.702, 19.83], [1.948, 9.638, 19.692], [9.153, 0.782, 23.739], [9.48, 9.536, 21.922], [5.725, 2.55, 18.081], [3.901, 0.776, 23.741], [1.511, 2.541, 21.734], [8.945, 9.11, 18.523], [0.36, 4.356, 20.024], [0.894, 9.729, 17.985], [4.366, 7.633, 18.34], [5.348, 4.284, 22.222], [0.288, 7.93, 20.119], [1.652, 2.581, 19.554], [3.057, 2.51, 17.905], [4.233, 2.534, 21.934], [1.507, 9.532, 21.732], [9.156, 4.282, 23.742], [5.342, 0.782, 22.216], [7.972, 4.174, 19.186], [0.856, 7.645, 13.708], [1.464, 4.284, 23.696], [1.586, 7.109, 15.343], [9.481, 6.034, 21.932], [3.807, 6.118, 14.925], [2.835, 4.28, 19.721], [6.11, 10.013, 12.745], [5.932, 9.477, 15.503], [8.598, 3.838, 11.456], [0.293, 2.422, 18.031], [8.593, 5.818, 12.318], [2.233, 4.306, 14.378], [4.478, 0.866, 16.207], [8.273, 3.38, 15.976], [2.232, 8.95, 16.366], [1.973, 1.386, 13.44], [2.889, 2.453, 15.473], [6.071, 2.68, 15.787], [9.625, 4.344, 17.724], [3.154, 2.246, 11.733]]}, "structure_after_r2SCAN": {"cell_angstrom": [10.5, 10.5, 29.0], "elements": "O O Si O O Si O Si Si O O O Si O O O O O O O O O O Si O O O O O Si Si O Si Si O O O O Si O O O O Si Si O Si Si Si O O Si Si O Si O O O Si O O O Si O Si O O Si O O O Si O O Hf O O O Hf O Hf O O O O O O Hf O O Hf O O O O O Hf O Hf O Hf O Hf O Hf Hf O Hf Hf Hf O Hf O O Hf O O Hf O Hf O Hf O O O O O O O O Hf Hf O Hf O O O O Hf O Hf O O O Sr O O Sr O O Ca O O O Ca O Ca Ca Ca Ca", "tags": "1011100100000111101111000110011001011110001000101000001011010010000110101212212112111221121111211222112222122221212121221122122111121112222112121111111111111111", "positions_angstrom": [[9.142, 7.139, 10.379], [4.267, 9.809, 8.86], [1.029, 0.329, 13.24], [0.147, 6.706, 18.032], [0.755, 9.71, 11.996], [1.011, 0.326, 6.813], [6.202, 9.382, 6.94], [6.35, 1.241, 12.74], [4.406, 6.244, 7.282], [1.91, 1.123, 5.712], [3.037, 5.492, 7.673], [6.726, 3.792, 5.252], [10.164, 8.204, 6.7], [0.903, 6.296, 10.22], [5.012, 2.067, 12.948], [1.253, 9.799, 14.447], [9.362, 8.405, 13.191], [7.624, 4.59, 7.67], [2.404, 8.532, 10.06], [7.248, 1.451, 14.122], [1.633, 4.282, 11.892], [2.665, 0.704, 10.451], [8.337, 10.475, 7.931], [10.288, 6.881, 9.242], [7.386, 8.302, 8.979], [2.072, 3.998, 9.464], [5.724, 6.098, 18.015], [5.408, 3.419, 7.534], [9.9, 5.67, 8.236], [3.187, 7.658, 11.176], [9.784, 7.843, 18.835], [10.489, 1.35, 7.519], [3.357, 1.663, 6.238], [1.984, 5.171, 10.583], [8.288, 2.269, 6.599], [10.407, 3.353, 13.876], [3.339, 6.062, 10.728], [5.669, 7.735, 13.818], [8.022, 8.323, 10.436], [9.252, 4.658, 5.748], [2.946, 2.609, 7.52], [0.332, 9.541, 6.087], [4.62, 8.361, 11.377], [2.288, 4.052, 7.848], [7.985, 3.82, 6.28], [8.599, 2.178, 9.234], [7.826, 2.879, 10.521], [4.647, 9.438, 7.319], [2.749, 10.027, 9.428], [0.233, 6.815, 6.065], [1.908, 10.267, 8.037], [6.268, 4.406, 8.523], [8.918, 1.454, 7.837], [4.84, 5.424, 5.916], [0.975, 4.48, 13.436], [10.433, 8.205, 8.315], [2.515, 7.535, 12.642], [6.484, 3.698, 9.932], [7.622, 9.087, 7.594], [8.717, 9.704, 10.94], [4.16, 0.255, 6.466], [5.475, 5.844, 8.49], [9.619, 9.716, 12.289], [4.175, 7.852, 7.072], [10.364, 5.351, 6.704], [8.543, 8.26, 6.541], [1.026, 4.237, 6.847], [5.818, 8.487, 12.441], [7.06, 7.766, 11.597], [4.233, 2.712, 5.322], [7.215, 1.661, 11.43], [5.255, 3.833, 5.937], [9.812, 0.648, 13.144], [6.801, 0.952, 23.614], [7.023, 2.7, 19.576], [6.804, 4.451, 23.624], [1.55, 0.95, 23.615], [5.79, 0.891, 19.983], [2.845, 9.692, 23.246], [9.555, 0.892, 16.123], [6.905, 5.98, 19.588], [9.571, 2.7, 21.855], [6.126, 9.866, 17.876], [8.225, 1.128, 19.115], [4.479, 4.229, 16.117], [9.242, 7.952, 23.667], [6.849, 6.198, 21.662], [4.331, 4.424, 18.113], [3.015, 1.084, 19.776], [6.846, 9.702, 21.657], [1.748, 6.146, 19.472], [0.456, 0.908, 20.007], [3.555, 9.69, 18.253], [5.857, 7.999, 19.913], [6.85, 2.708, 21.66], [8.442, 7.14, 19.361], [9.07, 2.165, 14.744], [1.598, 6.196, 21.662], [2.848, 2.696, 23.248], [6.802, 7.953, 23.616], [7.153, 9.773, 19.467], [5.614, 4.359, 20.031], [8.097, 9.698, 23.241], [4.318, 9.694, 21.855], [0.184, 0.95, 22.141], [8.098, 2.698, 23.245], [3.131, 6.157, 17.885], [8.098, 6.199, 23.247], [2.846, 6.194, 23.25], [0.183, 7.949, 22.141], [3.991, 7.946, 23.672], [4.462, 1.012, 18.208], [3.996, 4.444, 23.674], [0.141, 5.893, 13.3], [5.432, 7.946, 22.144], [4.383, 8.149, 16.357], [4.32, 6.196, 21.862], [9.991, 0.74, 18.066], [1.55, 7.946, 23.617], [0.187, 4.449, 22.145], [2.896, 7.856, 19.758], [2.017, 9.802, 19.62], [9.242, 0.946, 23.666], [9.569, 9.7, 21.849], [5.806, 2.698, 18.004], [3.99, 0.941, 23.668], [1.6, 2.706, 21.661], [9.033, 9.274, 18.438], [0.438, 4.509, 19.943], [0.992, 9.918, 17.897], [4.42, 7.781, 18.286], [5.437, 4.448, 22.149], [0.358, 8.107, 20.041], [1.727, 2.744, 19.487], [3.13, 2.67, 17.862], [4.323, 2.698, 21.861], [1.596, 9.697, 21.658], [9.246, 4.447, 23.668], [5.432, 0.946, 22.142], [8.037, 4.341, 19.102], [0.882, 7.805, 13.714], [1.553, 4.448, 23.623], [1.618, 7.35, 15.36], [9.57, 6.199, 21.858], [3.817, 6.279, 14.942], [2.918, 4.447, 19.664], [6.161, 10.08, 12.702], [6.016, 9.616, 15.463], [8.618, 3.949, 11.381], [0.381, 2.58, 17.948], [8.626, 5.89, 12.331], [2.231, 4.468, 14.401], [4.487, 0.989, 16.164], [8.28, 3.496, 15.899], [2.376, 9.25, 16.263], [1.991, 1.558, 13.335], [2.903, 2.603, 15.455], [6.088, 2.804, 15.726], [9.696, 4.495, 17.656], [3.209, 2.339, 11.645]]}, "run_times": ["melt and quench of 2 cells with the learned potential PET-MAD, 64 runs (160 atoms): 1,913 to 5,039 s each on 4 vCPUs (AMD EPYC, Intel Xeon).", "r²SCAN relaxation, 128 runs (160 atoms): 140 to 830 s each on 16 vCPUs (AMD EPYC, Intel Xeon).", "HSE06 single point, 4 runs (160 atoms): 437 to 638 s each on 16 vCPUs (AMD EPYC)."]}